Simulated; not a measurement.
{"formula": "Zr5Co2Pt", "space_group": "I4/mcm", "property": "orbital make-up of the electronic states", "method": {"name": "r²SCAN, with Löwdin's projections of the states", "program": "our DFT code", "known_error": "In our tests on 61 crystals, our DFT code and VASP agreed within 0.05 eV on a centre and 1 point on a share nine times in ten, but another choice of orbitals often changes a share by 10 to 60% of itself, and typically moves a centre by 0.1 eV, or by 0.3 for an early metal's d and 0.7 for a metal's p."}, "notes": ["Our DFT code projects the states on free atoms' orbitals, made orthogonal by Löwdin's method, and our own script averages over energy, so counts and shares are approximate.", "A shell's centre is the mean energy of the middle 80% of its filled states, over all its element's atoms, and its marks are the means around their 10% and 90% points. Its count includes its share of the bonds, so a formally empty shell has one too.", "Energies are from the Fermi level, and states are counted down to −12 eV, or −17 for Zr 4d. A shell may have gaps between its marks, so its centre is a mean and needn't be a level. Weight in a distant band can pull a mark far out, and the centre too.", "Densities of states are of both spins, and are converged to about 5%, except beside narrow peaks and in dips. Those at the Fermi level are averaged over about 0.1 eV, so beside a steep edge they take in its tail.", "The rest of the states lies in shells that aren't named, such as most elements' outer s, or in no orbital, as between the atoms. Most metals' empty p shells aren't projected on, so their neighbours' counts and shares take in part of that weight.", "These states are calculated without spin–orbit coupling, which would split Pt 5d.", "The remaining notes are on the crystal's structure and ground state.", "r²SCAN puts the magnetic metals Cr, Fe and Co too low in energy beside many of their compounds, so one that has been made can seem unstable, most of all where that element is among its competing phases."], "structure": {"cell": {"a": 6.81, "c": 12.764}, "sites": [["Zr", "4c", 0, 0, 0], ["Zr", "16l", 0.163, 0.663, 0.1419], ["Co", "8h", 0.3678, 0.8678, 0], ["Pt", "4a", 0, 0, 0.25]], "relaxed_in": "r²SCAN", "starting_structure": "a calculated one from the Alexandria database"}, "values": {"filled_shells": {"Zr 4d": {"electrons_per_atom": 3.1, "centre_eV": -2.03, "lower_mark_eV": -4.4, "upper_mark_eV": -0.3}, "Co 3d": {"electrons_per_atom": 7.9, "centre_eV": -2.01, "lower_mark_eV": -3.0, "upper_mark_eV": -0.9}, "Pt 5d": {"electrons_per_atom": 8.8, "centre_eV": -4.11, "lower_mark_eV": -4.5, "upper_mark_eV": -2.7}}, "states_at_the_fermi_level_per_eV_per_atom": 1.06, "mean_states_per_eV_per_atom_in_ranges_from_the_fermi_level": {"−1.5 to 0 eV": 1.02, "−0.3 to 0 eV": 1.04, "0 to 0.3 eV": 1.36, "0 to 1.5 eV": 1.19}, "shares_at_the_fermi_level_percent": {"Zr 4d": 64, "Co 3d": 19, "Pt 5d": 2, "the rest": 15}, "states_at_the_fermi_level_per_eV_per_atom_of_its_element": {"Zr 4d": 1.08, "Co 3d": 0.79, "Pt 5d": 0.19}}, "ground_state": {"method": "r²SCAN", "program": "our DFT code", "energy_above_hull_meV_per_atom": 68, "magnetic_order": "none"}, "notes_on_the_results": {"notes": ["Within 1.5 eV of the Fermi level the density of states, per eV and atom and averaged over about 0.1 eV, is highest (1.48) at +0.25 eV. Within 1.5 eV of the Fermi level it is lowest (0.88) at −0.45 eV."]}, "run_times": {"this_property": ["Our DFT code, r²SCAN single point with density of states (16 atoms, 6×6×6 k-mesh, 11×11×11 k-mesh for the density of states): 40 s on 16 vCPUs (Intel Xeon)."]}}